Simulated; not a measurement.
{"formula": "Gd3InO6", "space_group": "R-3", "property": "magnetic ground state among collinear orders", "method": {"name": "r²SCAN", "program": "dft", "known_error": "On compounds whose moments are Gd's in our tests, it told rightly whether a magnet has a net moment or is an antiferromagnet in 74 of 88, and gave a net moment to 14 of the 68 antiferromagnets."}, "notes": ["The moments are spins alone, and a site's is that within a sphere whose radius is about 0.4 of its atom's shortest bond.", "The gap in r²SCAN is typically 20 to 30% too narrow, by our tests."], "caution": "Some of these results are doubtful; see the notes after them.", "structure": {"cell": {"a": 9.665, "c": 11.167}, "sites": [["Gd", "18f", 0.0404, 0.2665, 0.2062], ["In", "3a", 0, 0, 0], ["In", "3b", 0, 0, 0.5], ["O", "18f", 0.028, 0.1863, 0.8771], ["O", "18f", 0.0276, 0.2118, 0.4033]], "relaxed_in": "r²SCAN", "starting_structure": "a calculated one from the Materials Project"}, "values": {"magnetic_order": "antiferromagnetic", "kind_of_order_is_decided_in_this_method": true, "net_moment_μB_per_formula_unit": 0.0, "site_moments_μB": {"Gd": [6.84, -6.84]}, "list_of_orders": [{"order": "the ground state's order (spins opposed in all of the Gd–Gd pairs at 3.54 Å and all at 3.58 Å)", "energy_meV_per_magnetic_atom": -3.5}, {"order": "spins opposed in all of the Gd–Gd pairs at 3.54 Å and 5/9 at 3.58 Å", "energy_meV_per_magnetic_atom": -3.0}, {"order": "spins opposed in 2/3 of the Gd–Gd pairs at 3.54 Å and 7/9 at 3.58 Å", "energy_meV_per_magnetic_atom": -2.8}, {"order": "spins opposed in none of the Gd–Gd pairs at 3.54 Å and all at 3.58 Å", "energy_meV_per_magnetic_atom": -2.8}, {"order": "parallel spins", "energy_meV_per_magnetic_atom": 0}]}, "ground_state": {"method": "r²SCAN", "program": "dft", "energy_above_hull_meV_per_atom": 8}, "notes_on_the_results": {"notes": ["By their coarse meshes of k-points, the list's energies can be several meV off.", "Learned potentials relaxed some other structures of this formula and put them higher, and DFT didn't calculate them, so one may still be lower.", "Spins are opposed in all of the Gd–Gd pairs at 3.54 Å and in all at 3.58 Å.", "This is the lowest state found from 13 collinear starts. The list's distances and energies, per Gd, are from rougher runs with fewer k-points, on the structure relaxed from parallel spins. With the full k-points, and relaxed only where that promised a gain, this state lies 3.5 meV per Gd below parallel spins. The list leaves out further states, from −2.5 up."]}}